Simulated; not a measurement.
{"formula": "RhHfTe4", "space_group": "P2/m", "property": "relaxed structure and formation energy", "method": {"name": "r²SCAN+rVV10", "program": "dft", "known_error": "On layered crystals in our tests, it missed measured formation enthalpies by 0.08 eV per atom and volumes by 1.9% on average. Its competing phases and elements may have used any of our builds. Put on one zero, their energies agreed within 0.13 meV per atom in nine of ten, but about one magnetic run in fifty ended in another state."}, "notes": ["A learned potential took the relaxation's first steps, and DFT finished it. No distortion of lower symmetry was looked for, except any that an order of spins or orbitals brings, so the crystal may be unstable against one.", "The values with spin–orbit coupling rest on a further run, with no atom moved. All the others leave it out.", "The hull is built from a list of measured and predicted phases of these elements, in the same method. Most of those were relaxed by a learned potential and then loosely by DFT, which in a few left the potential's cell as it was.", "In our tests the cohesive energies of 22 transition metals missed by 0.4 eV per atom on average, and a compound carries its elements' errors in proportion.", "The states at the Fermi level are averaged over about 0.1 eV.", "A label such as Te1 counts that element's sites, in the structure's order.", "The formation energy is relative to fcc Rh, hcp Hf and trigonal Te.", "Our list of phases has no other structure of this formula, so none was compared."], "values": {"formation_energy_eV_per_atom": -0.627, "energy_above_hull_meV_per_atom": 103, "cohesive_energy_eV_per_atom": 4.38, "band_gap_eV": 0.0, "states_at_fermi_level_per_eV_per_atom": 0.41, "unenhanced_sommerfeld_coefficient_mJ_per_K2_per_mol_of_atoms": 0.96, "density_g_per_cm3": 7.81, "volume_Å3_per_atom": 28.05, "magnetic_order": "none", "formation_energy_with_spin_orbit_eV_per_atom": -0.629, "band_gap_with_spin_orbit_eV": 0.0, "states_at_fermi_level_with_spin_orbit_per_eV_per_atom": 0.39, "dimensions_of_bonding": 2, "is_polar": false, "nearest_neighbours_Å": {"Rh–Te": 2.69, "Hf–Te": 2.82}, "neighbours": {"Rh": "6 Te (4 at 2.69 and 2 at 2.73 Å) [RhTe₆ octahedron, angles 81 to 99°]", "Hf": "6 Te (2 at 2.82 and 4 at 2.86 Å) [HfTe₆ octahedron, angles 86 to 94°]", "Te1": "1 Rh at 2.73 Å and 2 Hf at 2.86 Å", "Te2": "2 Rh at 2.69 Å and 1 Hf at 2.82 Å"}, "shortest_distances_of_other_pairs_Å": {"Rh–Hf": 3.71, "Rh–Rh": 3.88, "Hf–Hf": 3.88}, "lowest_mixture_of_other_formulas": [{"formula": "HfTe2", "space_group": "P-3m1", "share_of_atoms": 0.5, "formation_energy_eV_per_atom": -0.981, "structure_is_from": "the Materials Project"}, {"formula": "RhTe2", "space_group": "C2/m", "share_of_atoms": 0.5, "formation_energy_eV_per_atom": -0.479, "structure_is_by_analogy": true}], "energy_above_that_mixture_meV_per_atom": 103}, "structure": {"cell": {"a": 6.331, "b": 3.884, "c": 6.848, "beta": 91.83}, "sites": [["Rh", "1a", 0, 0, 0], ["Hf", "1e", 0.5, 0.5, 0], ["Te", "2m", 0.3171, 0, 0.7388], ["Te", "2n", 0.1463, 0.5, 0.2407]], "relaxed_in": "r²SCAN+rVV10", "before_relaxation": {"source": "a calculated one from the Alexandria database", "space_group": "P2/m", "cell": {"a": 6.315, "b": 3.885, "c": 7.338, "beta": 90.22}, "sites": [["Rh", "1a", 0, 0, 0], ["Hf", "1e", 0.5, 0.5, 0], ["Te", "2m", 0.3249, 0, 0.7522], ["Te", "2n", 0.1382, 0.5, 0.2296]]}}, "notes_on_the_results": {"notes": ["Through its 6 Te, Rh shares edges with 2 Rh and 4 Hf. Through its 6 Te, Hf shares edges with 4 Rh and 2 Hf.", "The strongest bonds, judged by their lengths, form layers, and the shortest contact between those is Te–Te at 4.04 Å.", "The RhTe₂ in the mixture lies 24 meV per atom below a measured form, which is in space group Pa-3 (COD 4124648).", "No lower state came from starting with parallel or opposed spins."]}, "run_times": {"relaxation_and_ground_state": ["The learned potential PET-MAD, first guess at the structure, which DFT may not use (6 atoms): 12 s on 4 vCPUs (AMD EPYC).", "r²SCAN+rVV10 single point, 5 runs (6 atoms): from 13 s (54 k-points, spin-polarised) to 28 s (192 k-points, spin-polarised, light settings) on 4 vCPUs, summing to 92 s.", "r²SCAN+rVV10 single point, 4 runs (12 atoms, 96 k-points, spin-polarised, light settings): 11 to 14 s each on 16 vCPUs, summing to 48 s.", "r²SCAN+rVV10 relaxation, 2 runs (6 atoms): 21 s (540 k-points, 7 steps) and 32 s (224 k-points, 9 steps) on 16 vCPUs (AMD EPYC).", "r²SCAN+rVV10 single point with band energies (6 atoms, 280 k-points, bands at 361 k-points): 12 s on 16 vCPUs (AMD EPYC).", "r²SCAN+rVV10 single point with density of states (6 atoms, 120 k-points, 960-point k-mesh for the density of states): 12 s on 16 vCPUs (Intel Xeon).", "r²SCAN+rVV10+SOC single point with density of states (6 atoms, 120 k-points, 960-point k-mesh for the density of states): 37 s on 16 vCPUs (Intel Xeon).", "Together these used 50 vCPU-minutes."]}}